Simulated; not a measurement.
{"formula": "TlRe3S4Cl2", "space_group": "P-1", "property": "orbital make-up of the electronic states", "method": {"name": "r²SCAN+rVV10, with Löwdin's projections of the states", "program": "our DFT code", "known_error": "In our tests on 61 crystals, our DFT code and VASP agreed within 0.05 eV on a centre and 1 point on a share nine times in ten, but another choice of orbitals often changes a share by 10 to 60% of itself, and typically moves a centre by 0.1 eV, or by 0.3 for an early metal's d and 0.7 for a metal's p."}, "notes": ["Our DFT code projects the states on free atoms' orbitals, made orthogonal by Löwdin's method, and our own script averages over energy, so counts and shares are approximate.", "A shell's centre is the mean energy of the middle 80% of its filled states, over all its element's atoms, and its marks are the means around their 10% and 90% points. Its count includes its share of the bonds, so a formally empty shell has one too.", "The shares of the highest filled and the lowest empty state are means over any states that are degenerate with them. Those within 0.3 eV can differ, since a flatter band nearby can outweigh that state.", "The rest of the states lies in shells that aren't named, such as most elements' outer s, or in no orbital, as between the atoms. Most metals' empty p shells aren't projected on, so their neighbours' counts and shares take in part of that weight.", "These states are calculated without spin–orbit coupling, which would split Re 5d and Tl 6p.", "The remaining notes are on the crystal's structure and ground state.", "The gap in r²SCAN+rVV10 is typically 20 to 30% too narrow, by our tests."], "values": {"filled_shells": {"Tl 6s": {"electrons_per_atom": 2.0, "centre_eV": -3.83, "lower_mark_eV": -6.0, "upper_mark_eV": -1.2}, "Tl 6p": {"electrons_per_atom": 0.8, "centre_eV": null, "lower_mark_eV": null, "upper_mark_eV": -0.9}, "Re 5d": {"electrons_per_atom": 5.4, "centre_eV": -3.1, "lower_mark_eV": -6.0, "upper_mark_eV": -0.5}, "S 3p": {"electrons_per_atom": 4.4, "centre_eV": -3.17, "lower_mark_eV": -5.9, "upper_mark_eV": -0.7}, "Cl 3p": {"electrons_per_atom": 5.4, "centre_eV": -2.61, "lower_mark_eV": -4.6, "upper_mark_eV": -0.7}}, "shares_within_0.3_eV_of_the_valence_band_top_percent": {"Re 5d": 57, "S 3p": 31, "Cl 3p": 6, "Tl 6s": 1, "Tl 6p": 1, "the rest": 4}, "shares_within_0.3_eV_of_the_conduction_band_bottom_percent": {"Re 5d": 68, "S 3p": 16, "Tl 6p": 4, "Cl 3p": 4, "the rest": 8}, "shares_of_the_highest_filled_state_percent": {"Re 5d": 63, "S 3p": 28, "Tl 6s": 2, "Cl 3p": 1, "the rest": 5}, "shares_of_the_lowest_empty_state_percent": {"Re 5d": 66, "S 3p": 21, "Tl 6p": 4, "Cl 3p": 1, "the rest": 8}}, "structure": {"cell": {"a": 6.361, "b": 8.745, "c": 16.317, "alpha": 94.76, "beta": 92.77, "gamma": 96.38}, "sites": [["Tl", "2i", 0.0342, 0.4927, 0.3527], ["Tl", "2i", 0.4558, -0.0026, 0.1677], ["Re", "2i", 0.0384, 0.3101, 0.9489], ["Re", "2i", 0.0775, 0.5943, 0.9078], ["Re", "2i", 0.2245, 0.9234, 0.5047], ["Re", "2i", 0.2752, 0.5256, 0.0397], ["Re", "2i", 0.429, 0.1076, 0.4124], ["Re", "2i", 0.4602, 0.1648, 0.5734], ["S", "2i", 0.1467, 0.1962, 0.4903], ["S", "2i", 0.1515, 0.6127, 0.1698], ["S", "2i", 0.2127, 0.8745, 0.3573], ["S", "2i", 0.2211, 0.2646, 0.0753], ["S", "2i", 0.2692, 0.9807, 0.6514], ["S", "2i", 0.2935, 0.7851, -0.0008], ["S", "2i", 0.3433, 0.6756, 0.5188], ["S", "2i", 0.3573, 0.4313, 0.8974], ["Cl", "2i", 0.0783, 0.0651, 0.8786], ["Cl", "2i", 0.1876, 0.7154, 0.7881], ["Cl", "2i", 0.3257, 0.243, 0.2981], ["Cl", "2i", 0.4116, 0.3761, 0.671]], "relaxed_in": "r²SCAN+rVV10", "starting_structure": "a calculated one from the Materials Project"}, "ground_state": {"method": "r²SCAN+rVV10", "program": "our DFT code", "energy_above_hull_meV_per_atom": 0, "magnetic_order": "none"}, "notes_on_the_results": {"notes": ["Part of Tl 6p lies far down, among the s bands, which pull its lower mark down to −14.9 eV, and can pull its centre too, which comes out at −5.62 eV, so neither is given as a value.", "Energies are from the valence-band top, and states are counted down to −12 eV, or −17 for Tl 6s, Tl 6p, S 3p and Cl 3p. A shell may have gaps between its marks, so its centre is a mean and needn't be a level. Weight in a distant band can pull a mark far out, and the centre too."]}, "run_times": {"this_property": ["Our DFT code, r²SCAN+rVV10 single point with density of states (40 atoms, 36 k-points, 252-point k-mesh for the density of states): 4.0 min on 16 vCPUs (AMD EPYC)."]}}